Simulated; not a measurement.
{"formula": "Ba2EuAlO5", "space_group": "P2_1", "property": "relaxed structure and formation energy", "method": {"name": "r²SCAN", "program": "dft", "known_error": "On oxides and halides in our tests, it missed measured formation enthalpies by 0.07 eV per atom and volumes by 1% on average. Its competing phases and elements may have used any of our builds. Put on one zero, their energies agreed within 0.13 meV per atom in nine of ten, but about one magnetic run in fifty ended in another state."}, "notes": ["The hull is built from a list of measured and predicted phases of these elements, in the same method. Most of those were relaxed by a learned potential and then loosely by DFT, which in a few left the potential's cell as it was.", "A label such as Ba1 counts that element's sites, in the structure's order.", "The formation energy is relative to bcc Ba, distorted bcc Eu (antiferromagnetic in r²SCAN), fcc Al and O₂ molecules.", "Our list of phases has no other structure of this formula, so none was compared.", "r²SCAN puts Eu's filled 4f levels too high, which narrows the gap of a compound of divalent Eu or closes it, and its volume can be 5% too small. It also binds trivalent Eu too weakly, by about 0.6 eV for each Eu atom beyond its usual error, in our test against measurement.", "Beside the open 4f shell of trivalent Ce, Eu or Yb, the gap in r²SCAN usually opens at the 4f levels, and was 4 to 8 times too narrow in our tests on five oxides.", "r²SCAN can choose the wrong magnetic order, or give one to a crystal that really has none."], "caution": "Some of these results are doubtful; see the notes after them.", "values": {"formation_energy_eV_per_atom": -3.128, "energy_above_hull_meV_per_atom": 0, "cohesive_energy_eV_per_atom": 5.8, "band_gap_eV": 0.3, "gap_is_direct": true, "least_direct_gap_eV": 0.3, "density_g_per_cm3": 6.03, "volume_Å3_per_atom": 16.34, "magnetic_order": "ferromagnetic", "kind_of_order_is_decided_in_this_method": false, "net_moment_μB_per_formula_unit": 6.0, "dimensions_of_bonding": 3, "is_polar": true, "nearest_neighbours_Å": {"Al–O": 1.76, "Eu–O": 2.22, "Ba–O": 2.62}, "neighbours": {"Ba1": "10 O at 2.62 to 3.15 Å", "Ba2": "10 O at 2.67 to 3.57 Å and 3 Eu (1 at 3.58, 1 at 3.59 and 1 at 3.65 Å)", "Eu": "6 O at 2.22 to 2.51 Å [EuO₆ octahedron, uneven bonds, angles 81 to 102°]", "Al": "4 O (1 at 1.76 and 3 at 1.77 Å) [AlO₄ tetrahedron, angles 105 to 118°]", "O1": "1 Al at 1.77 Å, 1 Eu at 2.39 Å and 4 Ba (1 at 2.67 and 3 at 3.02 to 3.15 Å)", "O2": "1 Al at 1.76 Å, 1 Eu at 2.51 Å and 4 Ba (1 at 2.62, 2 at 3.05 to 3.15 and 1 at 3.57 Å)", "O3 and O4": "1 Al at 1.77 Å, 1 Eu at 2.28 to 2.29 Å and 4 Ba at 2.85 to 3.22 Å", "O5": "2 Eu at 2.22 and 2.23 Å (175° apart) and 4 Ba at 2.78 to 2.97 Å"}, "shortest_distances_of_other_pairs_Å": {"Ba–Al": 3.25, "Eu–Al": 3.67, "Ba–Ba": 3.82}, "lowest_mixture_of_other_formulas": [{"formula": "Ba4Al2O7", "space_group": "Cmce", "share_of_atoms": 0.433, "formation_energy_eV_per_atom": -3.105, "structure_is_from": "the Materials Project"}, {"formula": "BaEu2O4", "space_group": "Pnma", "share_of_atoms": 0.389, "formation_energy_eV_per_atom": -3.057, "structure_is_from": "the Materials Project"}, {"formula": "Ba3Al4O9", "space_group": "P-1", "share_of_atoms": 0.178, "formation_energy_eV_per_atom": -3.273, "structure_is_by_analogy": true}], "energy_above_that_mixture_meV_per_atom": -11}, "structure": {"cell": {"a": 7.279, "b": 6.063, "c": 7.483, "beta": 117.06}, "sites": [["Ba", "2a", 0.1267, 0.0003, 0.3912], ["Ba", "2a", 0.3239, 0.5, 0.1365], ["Eu", "2a", 0.3984, 0.5007, 0.6529], ["Al", "2a", 0.1655, 0.9962, 0.8409], ["O", "2a", 0.0982, 0.5064, 0.3358], ["O", "2a", 0.2269, 0.0083, 0.0968], ["O", "2a", 0.2582, 0.7466, 0.7884], ["O", "2a", 0.2804, 0.2215, 0.7783], ["O", "2a", 0.4949, 0.7638, 0.5055]], "relaxed_in": "r²SCAN", "before_relaxation": {"source": "a guess, made by putting other elements into another crystal's structure, and relaxing or resizing it with learned potentials", "space_group": "P2_1", "cell": {"a": 7.272, "b": 6.056, "c": 7.468, "beta": 116.8}, "sites": [["Ba", "2a", 0.1266, 0, 0.3917], ["Ba", "2a", 0.3218, 0.5001, 0.1355], ["Eu", "2a", 0.3992, 0.5036, 0.6536], ["Al", "2a", 0.1658, 0.9981, 0.8398], ["O", "2a", 0.0972, 0.5154, 0.3369], ["O", "2a", 0.2262, 0.0177, 0.0954], ["O", "2a", 0.2527, 0.743, 0.7897], ["O", "2a", 0.2889, 0.2159, 0.7769], ["O", "2a", 0.4934, 0.7729, 0.5103]]}}, "notes_on_the_results": {"notes": ["DFT reaches this structure both by itself and after a learned potential has taken the relaxation's first steps. No distortion of lower symmetry was looked for, except any that an order of spins or orbitals brings, so the crystal may be unstable against one.", "Through its 10 O, Ba1 shares faces with 6 Ba, 4 Eu and 1 Al, edges with 2 Al, and corners with 9 Ba and 1 Al. Through its 10 O, Ba2 shares faces with 4 Ba and 3 Eu, edges with 4 Ba, 1 Eu and 4 Al, and corners with 9 Ba and 1 Eu. Through its 6 O, Eu shares faces with 7 Ba, an edge with 1 Ba, and corners with 1 Ba, 2 Eu (Eu–O–Eu 175°) and 4 Al. Through its 4 O, Al shares a face with 1 Ba, edges with 6 Ba, and corners with 1 Ba and 4 Eu.", "The relaxed crystal is itself among the listed phases, one built by analogy with a form of Ba₂NdAlO₅.", "Its Eu has a moment of about 6 μB, which marks it as trivalent, or nearly so. The real trivalent ion has no moment in its ground state, since its orbital moment, which is left out here, cancels its spin. r²SCAN also puts its one empty majority-spin 4f level at or just above the Fermi level, which closes any real gap or makes it far too narrow.", "The magnetic order is undecided, since the lowest states are too close to rank with confidence.", "The band gap is direct, at Γ. Both edges of the gap belong to the majority spin."]}, "run_times": {"relaxation_and_ground_state": ["The learned potential PET-OMat, first guess at the structure, which DFT may not use (18 atoms): 9 s on 4 vCPUs (AMD EPYC).", "r²SCAN single point, 7 runs (18 atoms, spin-polarised): from 37 s (48 k-points, light settings) to 55 s (36 k-points) on 4 vCPUs (Intel Xeon), summing to 5.3 min.", "r²SCAN single point, 14 runs (spin-polarised): from 8 s (18 atoms, 48 k-points, light settings) to 63 s (18 atoms, 192 k-points) on 16 vCPUs, summing to 6.2 min.", "r²SCAN relaxation, 6 runs (spin-polarised): from 13 s (18 atoms, 36 k-points, 4 steps) to 2.7 min (72 atoms, 48 k-points, 4 steps) on 16 vCPUs, summing to 6.5 min.", "r²SCAN single point with band energies, 2 runs (18 atoms, 192 k-points, spin-polarised): 54 s (bands at 136 k-points) and 74 s (bands at 12 k-points) on 16 vCPUs.", "Together these used 4.3 vCPU-hours."]}}